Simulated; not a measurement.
{"formula": "Ag3SbS3", "space_group": "R3c", "property": "Seebeck coefficient against doping and temperature", "of": {"carriers": "holes"}, "method": {"name": "Boltzmann equation at a constant relaxation time, on r²SCAN's bands with spin–orbit coupling", "program": "The DFT code and BoltzTraP2 26.3.1", "known_error": "In our only tests with gaps over 1 eV in r²SCAN, on three oxides and TiCoSb, whose gaps reach 2.2 eV, it fell short of all 14 measured coefficients, typically by a third."}, "notes": ["BoltzTraP2 interpolated the bands from 126 k-points that symmetry leaves distinct, and misses further points near the edges by about 2 meV.", "Each mass is that of one parabolic band with as many holes and the same conductivity or Seebeck coefficient.", "The values without an axis are for grains of all orientations side by side.", "While one sign of carrier conducts, the coefficient depends on how the relaxation time changes with energy, and not on its length. The second set of values has scattering in proportion to the density of states, which in doped crystals missed measurements by more, nearly always falling short, and sometimes had the wrong sign.", "The highest power factor is sought among the dopings of 10¹⁷ to 10²¹ per cm³ that give the coefficient the carriers' own sign, and leave the Fermi level within 0.5 eV of the gap.", "Doping only moves the Fermi level in the static crystal's bands, which is crude at 10²¹ per cm³. Phonon drag and polarons are left out, and whether the crystal can be so doped or so heated isn't calculated.", "The remaining notes are on the crystal's structure and ground state.", "A real form can lie above another if it is made at high pressure or temperature. DFT can also misrank two forms, as r²SCAN puts rutile above anatase, and hcp Co above bcc.", "r²SCAN puts Cu's and Ag's filled d levels too high, so such a compound's gap is typically 0.6 to 1.1 eV too narrow, and can close."], "caution": "Some of these results are doubtful; see the notes after them.", "structure": {"cell": {"a": 10.931, "c": 9.261}, "sites": [["Ag", "18b", 0.0415, 0.4139, 0], ["Sb", "6a", 0, 0, 0.1333], ["S", "18b", 0.2135, 0.441, 0.6656]], "relaxed_in": "r²SCAN", "starting_structure": "a measured one from the Crystallography Open Database"}, "values": {"net_doping_per_cm3": [1e+18, 1e+19, 1e+20, 1e+21], "seebeck_coefficient_microvolt_per_K": {"300 K": [415, 224, 75, null], "600 K": [507, 311, 135, null], "900 K": [553, 365, 180, 48]}, "seebeck_coefficient_with_scattering_by_density_of_states_microvolt_per_K": {"300 K": [364, 178, 45, null], "600 K": [453, 259, 90, null], "900 K": [502, 309, 127, 4]}, "seebeck_coefficient_by_axis_microvolt_per_K": {"a": {"300 K": [416, 224, 75, null], "600 K": [507, 311, 135, null], "900 K": [556, 366, 181, 48]}, "c": {"300 K": [415, 223, 75, null], "600 K": [506, 310, 134, null], "900 K": [540, 364, 179, 51]}}, "conductivity_over_relaxation_time_1e18_per_ohm_m_s": {"300 K": [0.053, 0.52, 4.9, null], "600 K": [0.05, 0.5, 4.7, null], "900 K": [0.047, 0.47, 4.4, 32]}, "conductivity_over_relaxation_time_by_axis_1e18_per_ohm_m_s": {"a": {"300 K": [0.064, 0.64, 6.0, null], "600 K": [0.061, 0.6, 5.7, null], "900 K": [0.058, 0.57, 5.4, 39]}, "c": {"300 K": [0.03, 0.3, 2.7, null], "600 K": [0.028, 0.28, 2.6, null], "900 K": [0.027, 0.26, 2.5, 17]}}, "undoped_seebeck_coefficient_microvolt_per_K": {"600 K": -63, "900 K": -9}, "undoped_seebeck_coefficient_with_scattering_by_density_of_states_microvolt_per_K": {"600 K": 470, "900 K": 396}, "undoped_seebeck_coefficient_by_axis_microvolt_per_K": {"a": {"600 K": 93, "900 K": 137}, "c": {"600 K": -456, "900 K": -353}}, "undoped_conductivity_over_relaxation_time_1e18_per_ohm_m_s": {"600 K": 0.0001, "900 K": 0.007}, "undoped_conductivity_over_relaxation_time_by_axis_1e18_per_ohm_m_s": {"a": {"600 K": 0.00011, "900 K": 0.0074}, "c": {"600 K": 8.8e-05, "900 K": 0.0063}}, "undoped_carriers_of_each_sign_per_cm3": {"600 K": 1000000000000000.0, "900 K": 7.9e+16}, "fermi_level_below_the_valence_band_top_eV": {"300 K": [-0.06, 0.01, 0.13, null], "600 K": [-0.18, -0.05, 0.11, null], "900 K": [-0.31, -0.13, 0.08, 0.5]}, "conductivity_mass_in_electron_masses": {"300 K": [0.53, 0.54, 0.58, null], "600 K": [0.56, 0.57, 0.6, null], "900 K": [0.6, 0.6, 0.63, 0.89]}, "seebeck_mass_in_electron_masses": {"300 K": [0.54, 0.55, 0.56, null], "600 K": [0.55, 0.56, 0.57, null], "900 K": [0.57, 0.57, 0.58, 0.54]}, "highest_power_factor_over_relaxation_time_1e10_W_per_m_K2_s": {"300 K": 3.2, "600 K": 8.6, "900 K": 15}, "doping_at_that_power_factor_per_cm3": {"300 K": 3e+19, "600 K": 1e+20, "900 K": 2e+20}, "seebeck_coefficient_at_that_power_factor_microvolt_per_K": {"300 K": 137, "600 K": 135, "900 K": 139}, "gap_of_these_bands_eV": 1.12}, "ground_state": {"method": "r²SCAN", "program": "dft", "energy_above_hull_meV_per_atom": 9, "magnetic_order": "none"}, "notes_on_the_results": {"notes": ["The bands have a gap of 1.12 eV, against a gap of 1.13 eV without spin–orbit coupling.", "Within 0.3 eV of their top, the valence bands have maxima at Γ (one valley).", "The undoped values hang on the gap, and the coefficient above all on the assumption that electrons and holes have the same relaxation time. At 600 and 900 K the two sets disagree even in its sign, so the bands alone don't settle it. At 600 and 900 K they hold only for a perfect crystal, since a real one's defects can outnumber so few carriers. At 600 K the coefficient can be tens of μV/K off, since the sums count no state over 18 kT from the Fermi level. At 300 K the gap is too wide for the sums to give them.", "A null Seebeck coefficient at one doping is where the Fermi level would lie over 0.5 eV beyond the gap, which wasn't calculated.", "The remaining notes are on the crystal's structure and ground state.", "Its cell's c ends 6% longer than in the measured structure from which it began, which is beyond the usual error.", "The crystal lies 9 meV per atom above another structure of this formula, a measured one (COD 9009268) in space group P2_1/c."]}, "run_times": {"this_property": ["r²SCAN+SOC single point with band energies, 3 runs (14 atoms, 54 k-points): from 28 s (bands at 24 k-points) to 71 s (bands at 100 k-points) on 16 vCPUs (AMD EPYC), summing to 2.2 min.", "BoltzTraP2, band interpolation and Boltzmann transport (14 atoms, 18 bands, 126 irreducible k-points): 4 s on 4 vCPUs (Intel Xeon).", "BoltzTraP2, band interpolation and search for valleys (14 atoms, 18 bands, 126 irreducible k-points): 3 s on 4 vCPUs (Intel Xeon).", "Together these used 36 vCPU-minutes."]}}